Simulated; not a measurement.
{"conductor": "WC (WC type)", "boundary": "(31-44) twin boundary", "disorientation_deg": 92, "series": ["The resistance of grain boundaries in WC (WC type): twins by 180° about the boundary's normal", "The resistance of the (31-44) twin boundary in WC type conductors"], "method": "Landauer transmission at zero bias between two semi-infinite perfect crystals, from plane-wave PAW DFT in our DFT code, in r²SCAN, PBEsol, LAK (the meta-GGA of Lebeda, Aschebrock and Kümmel) and PBEsol+SOC (with spin–orbit coupling), all on one structure. The junction's potential comes from a slab of 270 atoms, with about 25 Å or more of each crystal, k-points that span 57 Å or more, Fermi–Dirac occupations at 300 K and no search for lower electronic states. Each crystal's potential comes from a bulk run of its own. The plane waves fade out smoothly around 390 eV in r²SCAN, 390 eV in PBEsol, 570 eV in LAK and 390 eV in PBEsol+SOC. The conductance per area, G, is averaged over the electrons' energies at 300 K, with the atoms at rest, and is summed over 1,194 inequivalent k-points in r²SCAN, which the program refined. With G₁ and G₂ the perfect crystals' ballistic conductances, the specific resistance is 1/G − (1/G₁ + 1/G₂)/2, a formula that takes the arriving electrons' directions to be randomised. 1 fΩ m² is 10⁻¹⁵ Ω m². In r²SCAN, PBEsol, LAK and PBEsol+SOC we left out the program's second self-consistent run, at 300 K and on refined k-points.", "structure_found_by": "The clean boundary is flat, ordered and at 0 K. 1,706 trials on interatomic potentials, ranked by the learned potential PET-MAD, proposed its forms, at the crystal's own composition. r²SCAN relaxed the best in a periodic bicrystal, whose boundaries are about 12 Å apart, and this is the lowest that ended soundly, or the simplest that ties with it. It was then set between two perfect crystals at r²SCAN's lattice, which were held at the offset of that bicrystal's grains, and r²SCAN relaxed the 18 Å between them again, in a slab with about 7 Å or more of each.", "tests": "On 15 ordered grain boundaries in 11 conductors, 25 Å of each crystal in the slab changed the resistance by at most 0.5%. Relaxing a region about 10 Å thicker around each of those boundaries changed its resistance by at most 2%. As a second code, SIESTA with TBtrans repeated 200 of our smaller ordered boundaries in PBEsol, on the same structures and by the same formula. Of those, 95 had a guest, and 183 were drawn at random. It gave no result on 2 more. Our DFT code's whole resistance differed from SIESTA's by a median 1.3%, and by at most 20%.", "lab_check": "We found no usable measurement of the resistance of a boundary or fault in such a compound. On elemental metals' clean boundaries this method missed its lab check, as in earlier studies, since real polycrystals resisted up to several times as much.", "results": {"r²SCAN": {"specific_resistance_fOhm_m2": 5.87, "conductance_per_fOhm_m2": 0.1045, "perfect_crystal's_ballistic_conductance_per_fOhm_m2": 0.27, "percent_of_channels_reflected": 61.3, "program's_estimate_of_the_k_sum's_error_in_the_conductance_percent": 0.7}, "PBEsol": {"specific_resistance_fOhm_m2": 5.38, "conductance_per_fOhm_m2": 0.115, "perfect_crystal's_ballistic_conductance_per_fOhm_m2": 0.302, "percent_of_channels_reflected": 61.9, "program's_estimate_of_the_k_sum's_error_in_the_conductance_percent": 0.7}, "LAK": {"specific_resistance_fOhm_m2": 6.72, "conductance_per_fOhm_m2": 0.08705, "perfect_crystal's_ballistic_conductance_per_fOhm_m2": 0.21, "percent_of_channels_reflected": 58.5, "program's_estimate_of_the_k_sum's_error_in_the_conductance_percent": 0.7}, "PBEsol+SOC": {"specific_resistance_fOhm_m2": 5.84, "conductance_per_fOhm_m2": 0.1055, "perfect_crystal's_ballistic_conductance_per_fOhm_m2": 0.275, "percent_of_channels_reflected": 61.6, "program's_estimate_of_the_k_sum's_error_in_the_conductance_percent": 0.7}}, "range_across_methods_as_percent_of_their_mean": 22.5, "resistivity_that_one_such_boundary_across_a_line_every_10_nm_would_add_uOhm_cm": {"r²SCAN": 58.7, "PBEsol": 53.8, "LAK": 67.2, "PBEsol+SOC": 58.4}, "copper_calculated_likewise": {"boundary": "Σ5 (210)[001] symmetric tilt boundary", "specific_resistance_fOhm_m2": {"r²SCAN": 0.142, "PBEsol": 0.14, "LAK": 0.146}, "this_boundary's_over_that": {"r²SCAN": 41, "PBEsol": 38, "LAK": 46}}, "the_boundary": {"about": "In r²SCAN, for the clean boundary in the periodic bicrystal. A bond joins unlike atoms within 2.75 Å. An atom is disturbed if its neighbours lie, as a root mean square, over a tenth of the shortest bond from their places in either grain.", "lattice_constants_A": [2.913, 2.913, 2.836], "energy_J_m2": 3.956, "excess_volume_A3_per_A2": 0.24, "repeat's_area_A2": 41.8, "the_boundary's_plane_is": "no mirror or glide plane", "disturbed_atoms_per_nm2": 38.2, "net_bonds_missing_per_nm2": 9.6, "shortest_distances_A": {"bicrystal": {"C–C": 1.58, "C–W": 2.11, "W–W": 2.56}, "bulk": {"C–C": 2.84, "C–W": 2.2, "W–W": 2.84}}}, "its_electrons": {"method": "r²SCAN", "percent_reflected_at_0.15_eV_below_the_Fermi_level_at_it_and_0.15_eV_above": [57, 61, 66], "least_and_most_Bader_charge_e": {"between_the_crystals": {"W": [1.1, 1.54], "C": [-1.51, -1.07]}, "in_the_lower_crystal": {"W": 1.49, "C": -1.49}}}, "structure": {"repeat_in_the_plane_A": [[4.0651, 0.0, 0.0], [-1.9781, 10.2923, 0.0]], "lower_crystal": {"fills_the_heights_below_A": 2.789, "vectors_A": [[-4.0651, 0.0, 0.0], [1.9781, -10.2923, 0.0], [1.0435, 2.6734, 0.498]], "atoms_A": [["W", -1.33, 6.884, 5.86], ["C", -1.276, 8.109, 7.686]]}, "atoms_between_A": [["W", 2.624, 1.134, 2.869], ["C", 1.636, 4.636, 3.202], ["W", -0.398, 3.811, 3.368], ["C", -1.383, 7.307, 3.706], ["W", 0.647, 6.487, 3.874], ["C", -0.341, 9.977, 4.201], ["W", 1.692, 9.154, 4.369], ["C", 2.678, 2.361, 4.686], ["W", 0.646, 1.533, 4.854], ["C", -0.346, 5.041, 5.192], ["W", 1.687, 4.216, 5.354], ["C", 0.705, 7.709, 5.715], ["W", -1.331, 6.893, 5.876], ["C", 3.729, 0.08, 6.193], ["W", -0.283, 9.554, 6.365], ["C", 0.693, 2.766, 6.666], ["W", 2.732, 1.926, 6.825], ["C", 1.739, 5.448, 7.186], ["W", -0.299, 4.628, 7.332], ["C", -1.268, 8.107, 7.733], ["W", 0.757, 7.308, 7.895], ["C", 1.771, 0.476, 8.184], ["W", 1.821, 9.951, 8.361], ["C", 2.766, 3.166, 8.604], ["W", 0.749, 2.32, 8.786], ["C", -0.268, 5.881, 9.156], ["W", 1.769, 5.022, 9.348], ["C", 0.859, 8.527, 9.649], ["W", -1.205, 7.725, 10.017], ["C", -0.17, 0.866, 10.126], ["W", 1.862, 0.009, 10.397], ["C", 0.781, 3.502, 10.577], ["W", 2.795, 2.79, 10.675], ["W", -0.243, 5.29, 11.186], ["C", 1.84, 6.231, 11.393], ["C", 2.592, 1.174, 12.085], ["C", -0.43, 8.828, 12.192], ["W", 0.593, 1.932, 12.206], ["W", 1.63, 9.607, 12.507], ["C", 2.585, 6.033, 12.772], ["W", 0.492, 6.986, 13.007], ["C", 1.483, 3.341, 13.531], ["W", -0.605, 4.175, 13.598], ["C", 0.464, 0.693, 13.963], ["W", 2.492, 1.537, 14.158], ["C", 1.524, 8.389, 14.332], ["W", -0.507, 9.168, 14.531], ["C", 0.422, 5.689, 14.84], ["W", 2.477, 6.491, 14.976], ["C", 3.467, 2.975, 15.451], ["W", 1.42, 3.811, 15.581], ["C", 2.429, 0.29, 15.918], ["W", 0.395, 1.118, 16.102], ["C", -0.59, 7.936, 16.352], ["W", 1.448, 8.752, 16.536], ["C", 2.43, 5.28, 16.865], ["W", 0.388, 6.094, 17.022], ["C", 1.38, 2.585, 17.404], ["W", -0.655, 3.414, 17.566], ["C", -1.639, 10.19, 17.894], ["W", 2.374, 0.728, 18.065], ["C", 1.385, 7.53, 18.367], ["W", -0.645, 8.35, 18.537], ["C", 0.341, 4.868, 18.873], ["W", 2.372, 5.687, 19.033], ["C", 3.362, 2.182, 19.385], ["W", 1.327, 3.011, 19.548], ["C", 0.34, 9.796, 19.878], ["W", 0.286, 0.331, 20.045], ["C", -0.703, 7.129, 20.367]], "upper_crystal": {"fills_the_heights_above_A": 20.455, "vectors_A": [[4.0651, 0.0, 0.0], [-1.9781, 10.2923, 0.0], [-1.0435, -2.6734, 0.498]], "atoms_A": [["W", 3.417, 3.408, 17.55], ["C", 3.363, 2.183, 19.376]]}}, "run_times": ["r²SCAN relaxation between two leads, in our DFT code (126 atoms): 196 s on 32 vCPUs (Intel Xeon).", "r²SCAN transmission in our DFT code (270 atoms): 391 s on one H100.", "PBEsol transmission in our DFT code (270 atoms): 399 s on one H100.", "LAK transmission in our DFT code (270 atoms): 517 s on one H100.", "transmission in our DFT code, with no result as it ran out of memory: 181 s on one H100.", "PBEsol+SOC transmission in our DFT code, in which at least one calculation stopped for want of memory: 400 s on 32 vCPUs (AMD EPYC).", "PBEsol+SOC transmission in our DFT code (270 atoms): 4,350 s on one H100."]}